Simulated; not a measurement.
{"material": "amorphous SiO₂/largely crystalline HfO₂ with an oxide layer of 50% Dy and 50% Ta", "family": "dipole layers between amorphous silica and largely crystalline hafnia", "design": {"dopant": "Ta", "codopant": "Dy", "share": 50}, "added_cations_1e14_per_cm2": {"Dy": 3.63, "Ta": 3.63}, "method": "Learned potentials made this structure. NEP89 quenched the two films, and PET-MAD relaxed them, and then, with every mass set to 25 u, melted the middle of the stack at 5000 K, held it at 3200 K for 4.5 ps, cooled it to 1400 K in 9 ps and then to 100 K, and relaxed it. r²SCAN in our DFT code at 500 eV (PAW, Γ point, dipole correction) then relaxed it for up to 12 steps, towards 0.12 eV/Å. Atoms tagged 0 stayed where the potentials put them, and those tagged 2 moved as one body. The undoped stacks' and crystalline oxides' values were calculated beforehand in our DFT code, with the same PAW files. A threshold shift is the vacuum step of a blank, which is the same stack with a layer of HfO₂, less this stack's. The learned potential is poor for open 4f shells, so it melted Y in place of Dy, and only the DFT relaxation tells the two apart. There Dy is trivalent, with its 4f electrons held in the core, so their levels are left out of the gap.", "check_against_measurements": "This method missed its check: for six elements, differences between mean shifts were 0.32 V off, where 0.25 was allowed and predicting no change gives 0.44. That supports a large change's direction, and not its size. The other quantities are unchecked. Measured with Dy alone, in other stacks: about −0.25 V from a 1 nm cap, of which an unknown share reached the interface (Van Elshocht et al., Journal of Vacuum Science and Technology B 27, 209, 2009).", "limits": "There is no silicon channel, gate metal or fixed charge, and the layer was put at the interface by hand. The potentials have no explicit long-range electrostatics. PET-MAD's energies favour large dipoles more than r²SCAN's do, so it probably exaggerates differences between layers. The slab's free faces can set its gap. The melt's height is fixed by an assumed volume for each oxide, which the added thickness mostly repeats.", "note": "This is one small glass. Its step scatters from glass to glass by 0.6 to 1.2 V, depending on the layer, so only the mean of many is a prediction. A state's shares are as our DFT code divides it among the atoms, and another division would give other shares.", "caution": "Some of these results are doubtful; see the notes after them.", "zero_of_the_shifts": "The blank only adds HfO₂ to HfO₂, which should shift nothing, yet its vacuum step lies 0.26 ± 0.05 V from that of the stack with no layer, for an unknown cause. So the zero of these shifts is unsure by about that much, and those from the blank were mostly more negative than the measured ones. This layer's mean shift is negative from the blank and positive from the stack with no layer, so the calculation doesn't show which way it moves a threshold.", "threshold_shift_of_all_cells_V": {"mean": -0.116, "standard_error": 0.074, "cells": 128, "mean_from_the_stack_with_no_layer": 0.149}, "r2SCAN": {"vacuum_step_hafnia_less_silica_eV": -2.644, "slab_gap_eV": 3.522, "highest_filled_state_shares": {"O": 0.95, "Si": 0.03, "Hf": 0.0, "Ta": 0.0, "Dy": 0.02}, "lowest_empty_state_shares": {"O": 0.39, "Si": 0.0, "Hf": 0.6, "Ta": 0.01, "Dy": 0.0}, "threshold_shift_V": 1.368, "largest_force_left_eV_per_angstrom": 0.076, "dopants": {"Dy": {"effective_coordination_number": 4.75, "oxygen_bond_angstrom": 2.226, "share_of_its_oxygens_on_Si": 0.53, "share_of_its_oxygens_on_Hf": 0.35}, "Ta": {"effective_coordination_number": 4.72, "oxygen_bond_angstrom": 1.92, "share_of_its_oxygens_on_Si": 0.35, "share_of_its_oxygens_on_Hf": 0.5}}, "Si_O_Si_bridges": 41, "oxygens_on_one_Si": 14, "O_O_bonds": 0}, "structure_from_the_learned_potentials": {"cell_angstrom": [10.5, 10.5, 30.0], "elements": "O O O O O O Si O Si Si Si O O O O O Si Si Si O O O O O O Si Si Si O O O Si O O O O Si O O O O Si O O O O Si Si O O Si Si O O Si O O O O O Si Si Si Si O O O Si O O O Si O O Hf O O Hf Hf Hf O O O Hf O O O O Hf O O O Hf O O Hf O O O O Hf O Hf O O Hf O O O O O O Hf Hf Hf O Hf Hf O O O Hf Hf O Hf O O O Hf O Hf O O O O O O O O Hf Hf O O Hf Ta Ta Dy O O O O O O O Dy Ta O O O O Dy Ta O O O O O Dy", "tags": "010001100100101110101101100111011110100001101111011100001100000110101010222211121121122122122121222111221222211122111111122211121211212121222211111111111111111111111111", "positions_angstrom": [[2.609, 7.785, 8.535], [8.287, 3.718, 12.839], [5.663, 5.964, 8.752], [4.306, 8.141, 6.587], [8.296, 1.01, 6.424], [6.614, 5.727, 12.7], [7.183, 0.378, 12.644], [8.242, 5.737, 7.747], [5.286, 4.387, 8.686], [0.132, 6.874, 11.876], [10.488, 8.053, 6.701], [6.395, 3.799, 7.676], [0.162, 1.362, 14.394], [2.153, 3.563, 5.967], [5.525, 3.65, 10.127], [1.309, 9.717, 9.68], [2.345, 4.898, 12.084], [8.825, 5.439, 6.261], [1.263, 8.153, 9.33], [3.838, 4.085, 8.024], [4.726, 1.117, 10.314], [1.999, 3.717, 13.148], [0.274, 1.742, 6.257], [4.761, 2.675, 12.445], [5.382, 7.67, 11.572], [6.728, 1.001, 6.754], [0.624, 3.317, 6.501], [5.178, 6.491, 12.692], [7.52, 7.225, 10.089], [10.412, 0.58, 11.349], [6.477, 1.127, 8.382], [5.732, 0.205, 9.452], [1.279, 6.034, 12.644], [6.784, 9.703, 10.127], [5.381, 4.829, 18.841], [6.797, 8.0, 7.771], [0.981, 3.44, 9.66], [1.538, 8.068, 6.183], [9.853, 0.628, 8.451], [2.889, 5.972, 6.512], [6.051, 10.086, 6.33], [10.402, 1.934, 15.891], [1.449, 1.856, 9.62], [4.785, 4.361, 5.607], [10.42, 5.546, 16.93], [2.124, 4.369, 10.518], [5.506, 2.33, 11.072], [0.436, 0.583, 9.773], [9.567, 6.902, 5.963], [10.183, 3.529, 10.573], [6.771, 8.37, 11.039], [8.166, 5.286, 12.913], [9.976, 4.324, 5.931], [4.895, 9.647, 8.651], [7.15, 6.618, 8.564], [6.222, 2.207, 5.77], [5.958, 0.665, 13.713], [0.933, 7.124, 10.5], [7.487, 4.775, 5.498], [0.604, 3.731, 8.055], [3.409, 4.463, 6.49], [5.507, 8.925, 7.333], [6.265, 3.812, 6.056], [4.869, 1.872, 13.863], [3.863, 5.572, 12.342], [0.049, 7.833, 8.353], [6.903, 1.523, 11.454], [2.859, 7.511, 6.951], [9.218, 6.079, 11.948], [9.984, 9.557, 6.352], [7.268, 9.224, 12.388], [9.77, 0.587, 6.844], [8.836, 3.545, 22.488], [1.843, 8.796, 22.495], [7.086, 10.21, 22.974], [3.586, 1.15, 24.502], [1.747, 5.189, 18.897], [3.768, 0.846, 19.043], [8.747, 8.858, 16.596], [5.338, 2.297, 24.076], [0.44, 7.632, 20.247], [10.385, 10.039, 20.734], [3.591, 8.841, 24.453], [10.412, 0.668, 19.044], [3.837, 7.482, 20.161], [1.839, 6.074, 22.686], [7.089, 6.401, 24.498], [9.061, 6.781, 19.195], [7.088, 4.96, 22.972], [1.838, 3.546, 22.491], [8.482, 4.421, 18.506], [5.341, 3.543, 22.489], [3.587, 10.209, 22.977], [2.218, 7.561, 18.325], [8.838, 8.794, 22.492], [7.173, 6.028, 18.473], [0.089, 6.401, 24.5], [5.336, 0.823, 22.688], [7.088, 1.151, 24.498], [6.747, 9.125, 16.08], [1.787, 3.813, 20.357], [3.327, 2.453, 20.141], [8.837, 2.298, 24.073], [3.589, 3.592, 24.447], [3.584, 4.85, 20.847], [1.84, 7.545, 24.078], [1.838, 0.824, 22.687], [0.087, 1.152, 24.5], [3.59, 6.399, 24.498], [8.654, 9.652, 18.636], [5.28, 7.064, 17.524], [3.572, 4.877, 16.781], [0.088, 10.211, 22.976], [3.588, 4.96, 22.972], [8.874, 8.468, 20.37], [1.902, 10.369, 18.873], [5.183, 3.634, 20.447], [3.627, 5.97, 18.388], [7.105, 4.428, 20.822], [8.61, 1.66, 19.698], [1.457, 9.69, 14.051], [5.339, 7.546, 24.074], [1.838, 2.297, 24.076], [0.087, 8.842, 24.451], [5.405, 8.694, 20.424], [3.643, 10.024, 20.852], [7.165, 9.887, 20.848], [8.838, 0.821, 22.685], [2.154, 8.667, 20.16], [5.336, 8.795, 22.489], [7.083, 0.595, 18.841], [5.689, 2.014, 19.399], [5.339, 6.072, 22.683], [0.013, 8.222, 17.334], [7.086, 8.843, 24.448], [6.943, 4.769, 16.605], [7.088, 3.594, 24.45], [3.816, 1.553, 17.246], [0.085, 3.593, 24.447], [0.088, 4.961, 22.973], [8.839, 7.546, 24.077], [8.839, 6.073, 22.686], [5.324, 9.944, 18.831], [8.923, 3.582, 20.238], [10.295, 9.951, 13.356], [0.401, 6.72, 18.378], [2.834, 3.552, 15.173], [9.356, 9.207, 14.806], [8.088, 6.945, 16.854], [1.39, 2.419, 16.316], [7.048, 1.419, 17.148], [10.088, 0.705, 16.96], [3.399, 1.385, 14.331], [8.673, 5.684, 14.454], [5.637, 3.031, 17.036], [5.274, 8.054, 15.893], [5.052, 7.131, 14.224], [10.26, 8.365, 12.368], [3.842, 9.122, 16.054], [9.329, 3.161, 15.873], [2.365, 0.218, 15.748], [8.765, 4.956, 16.159], [6.887, 7.42, 20.006], [0.0, 4.689, 20.895], [0.48, 2.472, 19.591], [8.644, 0.743, 13.175], [5.11, 3.055, 14.954], [9.983, 2.571, 12.442]]}, "structure_after_r2SCAN": {"cell_angstrom": [10.5, 10.5, 30.0], "elements": "O O O O O O Si O Si Si Si O O O O O Si Si Si O O O O O O Si Si Si O O O Si O O O O Si O O O O Si O O O O Si Si O O Si Si O O Si O O O O O Si Si Si Si O O O Si O O O Si O O Hf O O Hf Hf Hf O O O Hf O O O O Hf O O O Hf O O Hf O O O O Hf O Hf O O Hf O O O O O O Hf Hf Hf O Hf Hf O O O Hf Hf O Hf O O O Hf O Hf O O O O O O O O Hf Hf O O Hf Ta Ta Dy O O O O O O O Dy Ta O O O O Dy Ta O O O O O Dy", "tags": "010001100100101110101101100111011110100001101111011100001100000110101010222211121121122122122121222111221222211122111111122211121211212121222211111111111111111111111111", "positions_angstrom": [[2.609, 7.785, 8.535], [8.173, 3.637, 12.74], [5.663, 5.964, 8.752], [4.306, 8.141, 6.587], [8.296, 1.01, 6.424], [6.56, 5.693, 12.557], [7.157, 0.377, 12.599], [8.242, 5.737, 7.747], [5.286, 4.387, 8.686], [0.061, 6.758, 11.742], [10.488, 8.053, 6.701], [6.395, 3.799, 7.676], [0.236, 1.185, 14.267], [2.153, 3.563, 5.967], [5.537, 3.661, 10.118], [1.289, 9.681, 9.714], [2.29, 4.858, 12.107], [8.825, 5.439, 6.261], [1.267, 8.125, 9.327], [3.838, 4.085, 8.024], [4.706, 1.119, 10.279], [1.967, 3.695, 13.202], [0.274, 1.742, 6.257], [4.714, 2.672, 12.364], [5.338, 7.683, 11.516], [6.728, 1.001, 6.754], [0.624, 3.317, 6.501], [5.133, 6.475, 12.601], [7.514, 7.232, 10.086], [10.36, 0.55, 11.291], [6.477, 1.127, 8.382], [5.73, 0.206, 9.44], [1.163, 5.965, 12.623], [6.784, 9.712, 10.123], [5.419, 4.78, 18.61], [6.797, 8.0, 7.771], [0.97, 3.393, 9.648], [1.538, 8.068, 6.183], [9.853, 0.628, 8.451], [2.889, 5.972, 6.512], [6.051, 10.086, 6.33], [10.301, 1.789, 15.714], [1.465, 1.816, 9.596], [4.785, 4.361, 5.607], [10.406, 5.504, 16.692], [2.077, 4.307, 10.55], [5.498, 2.327, 11.021], [0.437, 0.56, 9.728], [9.567, 6.902, 5.963], [10.155, 3.418, 10.541], [6.747, 8.371, 11.014], [8.1, 5.21, 12.719], [9.976, 4.324, 5.931], [4.895, 9.647, 8.651], [7.15, 6.618, 8.564], [6.222, 2.207, 5.77], [5.933, 0.682, 13.657], [0.988, 7.033, 10.455], [7.487, 4.775, 5.498], [0.604, 3.731, 8.055], [3.409, 4.463, 6.49], [5.507, 8.925, 7.333], [6.265, 3.812, 6.056], [4.81, 1.86, 13.76], [3.792, 5.585, 12.301], [0.049, 7.833, 8.353], [6.889, 1.514, 11.407], [2.859, 7.511, 6.951], [9.183, 5.9, 11.714], [9.984, 9.557, 6.352], [7.238, 9.215, 12.379], [9.77, 0.587, 6.844], [8.808, 3.502, 22.211], [1.815, 8.753, 22.218], [7.058, 10.167, 22.696], [3.558, 1.107, 24.225], [1.687, 5.16, 18.675], [3.725, 0.835, 18.72], [8.756, 8.856, 16.351], [5.31, 2.254, 23.799], [0.4, 7.619, 20.0], [10.376, 10.018, 20.474], [3.563, 8.798, 24.176], [10.369, 0.619, 18.78], [3.793, 7.469, 19.986], [1.811, 6.031, 22.408], [7.061, 6.358, 24.22], [9.05, 6.705, 18.968], [7.06, 4.916, 22.695], [1.81, 3.503, 22.214], [8.449, 4.353, 18.235], [5.313, 3.5, 22.212], [3.559, 10.166, 22.7], [2.211, 7.518, 18.12], [8.81, 8.751, 22.214], [7.173, 6.002, 18.214], [0.061, 6.357, 24.223], [5.308, 0.779, 22.411], [7.06, 1.108, 24.221], [6.742, 9.14, 15.972], [1.741, 3.753, 20.083], [3.298, 2.421, 19.866], [8.809, 2.254, 23.796], [3.561, 3.549, 24.17], [3.564, 4.824, 20.523], [1.812, 7.502, 23.8], [1.81, 0.781, 22.41], [0.059, 1.109, 24.223], [3.562, 6.356, 24.221], [8.62, 9.586, 18.423], [5.232, 7.053, 17.383], [3.55, 4.797, 16.709], [0.06, 10.168, 22.699], [3.56, 4.916, 22.695], [8.835, 8.412, 20.11], [1.859, 10.349, 18.59], [5.171, 3.571, 20.178], [3.61, 5.92, 18.292], [7.091, 4.374, 20.572], [8.562, 1.607, 19.423], [1.466, 9.569, 13.614], [5.311, 7.503, 23.796], [1.81, 2.254, 23.798], [0.059, 8.799, 24.174], [5.374, 8.68, 20.137], [3.618, 10.014, 20.58], [7.106, 9.864, 20.589], [8.81, 0.778, 22.408], [2.109, 8.663, 19.901], [5.308, 8.751, 22.212], [7.048, 0.549, 18.533], [5.662, 1.953, 19.146], [5.311, 6.028, 22.406], [0.023, 8.211, 17.109], [7.058, 8.8, 24.171], [6.936, 4.769, 16.331], [7.06, 3.551, 24.173], [3.764, 1.665, 16.995], [0.057, 3.55, 24.17], [0.06, 4.918, 22.696], [8.811, 7.503, 23.8], [8.811, 6.03, 22.409], [5.27, 9.913, 18.532], [8.902, 3.52, 19.964], [10.256, 9.864, 13.058], [0.38, 6.692, 18.13], [2.754, 3.387, 15.242], [9.41, 9.114, 14.592], [8.088, 6.912, 16.625], [1.26, 2.165, 16.308], [7.016, 1.438, 16.886], [9.817, 0.572, 16.729], [3.354, 1.307, 14.187], [8.687, 5.667, 14.219], [5.635, 3.071, 16.859], [5.258, 8.071, 15.769], [5.064, 7.107, 14.138], [10.064, 8.247, 12.141], [3.8, 9.115, 15.884], [9.346, 3.102, 15.546], [2.222, 0.051, 15.384], [8.759, 4.911, 15.905], [6.873, 7.402, 19.748], [-0.033, 4.646, 20.635], [0.413, 2.424, 19.364], [8.627, 0.729, 13.127], [4.998, 3.053, 14.837], [9.937, 2.552, 12.435]]}, "notes_on_the_results": {"known_limit": "Where our DFT code holds a lanthanide's 4f shell in the core, it uses pslibrary's PAW files with an added f projector. That projector was set by agreement with VASP, so a repeat in VASP isn't wholly independent. "}, "run_times": ["melt and quench of 2 cells with the learned potential PET-MAD, 64 runs (168 atoms): 2,017 to 6,355 s each on 4 vCPUs (AMD EPYC, Intel Xeon).", "r²SCAN relaxation in our DFT code, 128 runs (168 atoms): 111 to 1,017 s each on 16 vCPUs (AMD EPYC, Intel Xeon).", "HSE06 single point in our DFT code, 4 runs (168 atoms): 610 to 1,222 s each on 16 vCPUs (AMD EPYC, Intel Xeon)."]}